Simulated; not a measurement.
{"formula": "Sc2Co", "space_group": "I4/mcm", "property": "relaxed structure and ground state", "method": {"name": "optB86b-vdW", "program": "VASP 6.6.1", "in_general": "The crystal is relaxed with density functional theory in VASP, a plane-wave PAW code, using optB86b-vdW, a nonlocal van der Waals functional, with spin. DFT starts from a learned potential's guess (PET-MAD or PET-OMat) where that lies near the starting structure, and from the starting structure too where the guess goes far. A few collinear magnetic orders are tried wherever a moment survives, and the relaxation keeps the starting symmetry unless such an order lowers it. All this is at 0 K, for perfectly ordered crystals, without zero-point energy, spin–orbit coupling or a Hubbard U. VASP gives the energies, forces and stresses, and our own optimiser moves the atoms and the cell, with the stress corrected for the finite cutoff."}, "structure": {"cell": {"a": 6.233, "c": 5.584}, "sites": [["Sc", "8h", 0.1778, 0.6778, 0], ["Co", "4a", 0, 0, 0.25]], "relaxed_in": "optB86b-vdW", "starting_structure": "a measured one from the Crystallography Open Database", "before_relaxation": {"space_group": "I4/mcm", "cell": {"a": 6.377, "c": 5.618}, "sites": [["Sc", "8h", 0.1744, 0.6744, 0], ["Co", "4a", 0, 0, 0.25]]}}, "values": {"volume_Å3_per_atom": 18.08, "density_g_per_cm3": 4.56, "formation_energy_eV_per_atom": -0.276, "band_gap_eV": 0.0, "magnetic_order": "none"}, "measured": ["Measured at an unlisted temperature: a = 6.377 Å and c = 5.618 Å (Havinga et al., Journal of the Less-Common Metals 27, 169, 1972; COD 1524513). The relaxed volume is 5.0% smaller. In the measured cell, the relaxed fractional coordinates put every atom within 0.04 Å of its measured place."], "notes_on_the_results": {"notes": ["Relaxed Sc₂Co: space group I4/mcm, 6 atoms in the primitive cell, 18.08 Å³ per atom, 4.56 g/cm³", "Neighbours: Sc has 4 Co at 2.69 Å and 11 Sc at 3.07 to 3.56 Å. Co has 8 Sc at 2.69 Å and 2 Co at 2.79 Å.", "Formation energy: −0.276 eV per atom, from hcp Sc (space group P6_3/mmc) and ferromagnetic hcp Co (space group P6_3/mmc).", "Magnetism: no moments. No lower state came from starting with parallel or opposed spins.", "Band gap (optB86b-vdW): none, so it is a metal. The density of states at the Fermi level, averaged over about 0.1 eV, is 1.24 per eV per atom."]}, "run_times": {"this_calculation": ["VASP, optB86b-vdW single point, 16 runs: from 45 s (6 atoms, 45 k-points, spin-polarised, light settings) to 7.5 min (12 atoms, 108 k-points, spin-polarised, light settings) on 16 vCPUs, summing to 44 min.", "The learned potential PET-OMat, finite-difference Hessian to precondition DFT's relaxation, 2 runs (6 atoms): 7 to 9 s each on 4 vCPUs (AMD EPYC).", "VASP, optB86b-vdW relaxation, 2 runs (6 atoms): 4.8 min (192 k-points, 4 steps) and 5.8 min (8×8×8 k-mesh, 3 steps) on 16 vCPUs (AMD EPYC).", "VASP, optB86b-vdW single point with band energies (6 atoms, 8×8×8 k-mesh, bands at 106 k-points): 3.1 min on 16 vCPUs (AMD EPYC).", "Together these used 15 vCPU-hours."]}}